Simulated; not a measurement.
{"formula": "Be2PN3", "space_group": "Cmc2_1", "property": "point defect", "of": {"defect": "O on N's site", "site": ["N", "8b", 0.16, 0.1733, 0.3794]}, "method": {"name": "DD-RSH-CAM supercell at one k-point, with the atoms held where r²SCAN left them after a search in PBEsol, and corrected for its size", "program": "VASP 6.6.1, with our DFT code for the band gap and the permittivities, and pydefect 0.10.1 for the correction", "known_error": "Seventeen donors' levels were 0.19 eV from measured ones on average, but the six deeper than 0.1 eV were 0.4 off and the worst 1.7."}, "notes": ["Only the nearest neighbours are listed, so longer bonds may be left out.", "The remaining notes are on the crystal's structure and ground state.", "The gap in r²SCAN is typically 20 to 30% too narrow, by our tests."], "caution": "Some of these results are doubtful; see the notes after them.", "structure": {"cell": {"a": 8.428, "b": 4.873, "c": 4.564}, "sites": [["Be", "8b", 0.1714, 0.1613, 0], ["P", "4a", 0, 0.3236, 0.484], ["N", "4a", 0, 0.3509, 0.8554], ["N", "8b", 0.16, 0.1733, 0.3794]], "relaxed_in": "r²SCAN", "starting_structure": "a calculated one, made by putting other elements into a structure from the Materials Project or the Crystallography Open Database and relaxing it with the learned potential PET-OMat"}, "values": {"host_band_gap_eV": 7.32, "stable_charges": null, "transition_levels": [{"charges": "+1/-1", "above_valence_band_eV": 5.47, "below_conduction_band_eV": 1.85}, {"charges": "-1/-3", "above_valence_band_eV": null, "below_conduction_band_eV": null}]}, "ground_state": {"method": "r²SCAN", "program": "our DFT code", "energy_above_hull_meV_per_atom": 0, "magnetic_order": "none"}, "notes_on_the_results": {"notes": ["Charges from +1 to −3 were calculated, in a supercell of 96 atoms whose images lie 9.7 Å apart. There, at one mean-value k-point, away from Γ, VASP relaxed 20 defect structures with PBEsol, and then, with r²SCAN, the best at each charge that the defect held. A relaxation stops, often at its first step in the second functional, once it is predicted to gain under 4 meV more in the first or 8 meV in the second, and that gain is counted. One that runs out of steps may have up to 50 meV left. The size correction (after Kumagai and Oba) uses a static permittivity of 8.3 to 9.4 by axis. Of two sites it is on the one that is lowest at a charge of +1, by 1.00 eV in PBEsol. Its other charges were started only there, and on another site its levels may differ.", "VASP then ran DD-RSH-CAM on five of the defect's structures and on the perfect cell, with the atoms held. Those are the states that were stable in r²SCAN or might become so, and the hybrid hasn't tested any other charge. The valence-band top is the perfect cell's highest level, moved by r²SCAN's step from its k-point to the true top, and the gap of 7.3 eV is DD-RSH-CAM's by our DFT code. DD-RSH-CAM's share of exact exchange falls from 100% at short range to 23% at long range, which is the inverse of the crystal's electronic permittivity, and is half way between at 0.3 Å.", "The study in r²SCAN has these doubts. At a charge of −3, but for the move of the conduction-band bottom to HSE06's, electrons are bound hardly more deeply than in the perfect crystal, if at all, and may lie on the host. So that charge isn't counted. Whether a charge more negative than −1 is stable isn't known, since that turns on an energy that this method can't give. The hybrid ran only on its structures, so a level beside a charge of −3 isn't settled here either.", "As the Fermi level rises through the gap, the defect's charge seems to go from +1 to −1, then −3. (+1/−1) lies 5.47 eV above the valence-band top and 1.85 eV below the conduction-band bottom. It takes more than one electron at once (negative U), and there the charge 0 lies 0.47 eV higher. (−1/−3) isn't settled, and came out 6.82 eV above the valence-band top and 0.50 eV below the conduction-band bottom. It takes more than one electron at once, but there the charge −2 lies 0.08 eV higher, so near that a negative U isn't shown.", "Counting from the valence-band top, the study from r²SCAN's energies, in HSE06's gap of 6.3 eV, has (+1/−1) at 4.93 eV; (−1/−3) at 6.19 eV. That puts (+1/−1) 1.40 eV and (−1/−3) 0.14 eV below HSE06's conduction-band bottom. Not all of that study's levels are settled.", "At a charge of +1, it has 1 P at 1.63 Å and 3 Be at 1.83 to 1.86 Å, where N had 1 P at 1.61 Å and 3 Be at 1.73 Å. At a charge of −1, it has 3 Be at 1.52 to 1.58 Å, where N had 1 P at 1.61 Å and 3 Be at 1.73 Å (of which 1 P is now 2.43 Å away), and lies 0.8 Å off the site. At a charge of −3, it has 3 Be at 1.52 to 1.62 Å, where N had 1 P at 1.61 Å and 3 Be at 1.73 Å (of which 1 P is now 2.26 Å away), and lies 0.6 Å off the site."]}, "run_times": {"this_property": ["Our DFT code, r²SCAN DFPT permittivity and Born charges with their ground state (12 atoms, 90 k-points, further k-points of its own for the field's response): 6 s on 16 vCPUs (AMD EPYC).", "Our DFT code, RPA@r²SCAN dielectric matrix at one q-point with its ground state (12 atoms, 6 k-points, 841 empty bands, 150 eV screening cutoff): 24 s on 4 vCPUs (Intel Xeon).", "Our DFT code, DD-RSH-CAM single point (12 atoms, 64 k-points): 21 s on 16 vCPUs (Intel Xeon).", "Our DFT code, DD-RSH-CAM's screened stand-in single point with band energies (12 atoms, 64 k-points, bands at 4 k-points): 24 s on 16 vCPUs (Intel Xeon).", "Our DFT code, r²SCAN single point (12 atoms, 90 k-points): 3 s on 4 vCPUs (AMD EPYC 9R45).", "Our DFT code, HSE06 single point with band energies (12 atoms, 64 k-points, bands at 4 k-points): 15 s on 16 vCPUs (AMD EPYC).", "Our DFT code, r²SCAN single point with band energies (12 atoms, 216 k-points, bands at 4 k-points): 4 s on 4 vCPUs (AMD EPYC 9R45).", "Our DFT code, r²SCAN DFPT Γ-point phonons, permittivity and Born charges with their ground state (12 atoms, 90 k-points, further k-points of its own for the field's response): 14 s on 16 vCPUs (AMD EPYC).", "pydefect, finite-size charge corrections, 25 runs: 2 s each on 4 vCPUs, summing to 50 s.", "Its runs, timed or not, include those on the perfect crystal, and the semilocal search for the defect's structures."]}}